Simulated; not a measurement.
{"formula": "UMo5O16", "space_group": "P2", "property": "band gap", "method": {"name": "HSE06, without phonons or spin–orbit coupling", "program": "dft", "known_error": "We have no test on such magnets, and in our tests on four magnetic dioxides of actinides HSE06 missed the measured gap by 0.3 eV on average."}, "notes": ["Whether the gap is direct is judged in the zone of the magnetic cell, which is twice as large as the crystal's primitive cell and folds its bands.", "Spin–orbit coupling, which is left out, splits a partly filled f shell, and may change this gap markedly.", "An atomic sphere holds only a third to three quarters of a 4d or 5d ion's spin.", "The remaining notes are on the crystal's structure and ground state.", "The ground state's moments on uranium are the spins alone, without the orbital moments that spin–orbit coupling brings. The real moments on uranium, and their order, may be quite different, or they may vanish.", "The gap in r²SCAN+U may be too narrow, but a U on Mo or W can also open a gap in a crystal that is really a metal.", "r²SCAN+U can choose the wrong magnetic order, or give one to a crystal that really has none."], "caution": "Some of these results are doubtful; see the notes after them.", "structure": {"cell": {"a": 7.201, "b": 4.122, "c": 9.889, "beta": 91.48}, "sites": [["U", "1a", 0, 0.002, 0], ["Mo", "1c", 0.5, 0.1079, 0], ["Mo", "2e", 0.2541, 0.1007, 0.3224], ["Mo", "2e", 0.2431, 0.9016, 0.6857], ["O", "1a", 0, 0.5019, 0], ["O", "1c", 0.5, 0.52, 0], ["O", "2e", 0.0062, 1.0015, 0.2472], ["O", "2e", 0.1905, 1.0106, 0.4948], ["O", "2e", 0.2525, 0.5141, 0.3173], ["O", "2e", 0.2407, 0.4908, 0.6813], ["O", "2e", 0.2876, 0.0204, 0.1213], ["O", "2e", 0.2873, -0.0001, 0.8774], ["O", "2e", 0.501, 0.0124, 0.3463]], "relaxed_in": "r²SCAN+U (U = 1 eV on uranium and 2.7 eV on Mo)", "starting_structure": "a measured one from the Crystallography Open Database"}, "values": {"band_gap_eV": 1.68, "gap_type": "indirect, but nearly direct", "least_direct_gap_eV": 1.69, "band_gap_with_spin_orbit_eV": null, "sizes_of_the_largest_moments_within_atomic_spheres_μB": {"U": 0.92, "Mo": 0.41}}, "ground_state": {"method": "r²SCAN+U", "program": "dft", "energy_above_hull_meV_per_atom": 0, "band_gap_eV": 1.17, "band_gap_with_spin_orbit_eV": 1.11, "magnetic_order": "antiferromagnetic"}, "notes_on_the_results": {"notes": ["HSE06 can hold up moments and open a false gap in a compound of a 4d or 5d metal that is really a metal, as many ruthenates and molybdates are.", "HSE06 with spin–orbit coupling isn't set up here for magnets. The change that the coupling makes in r²SCAN+U would leave a gap of 1.61 eV, but what it does to this partly filled shell there needn't hold in HSE06."]}, "run_times": {"this_property": ["HSE06 single point with band energies, 2 runs (44 atoms, 15 k-points, bands at 7 k-points, spin-polarised): 12 to 16 min each on 32 vCPUs (AMD EPYC).", "PBEsol+U single point, 2 runs (44 atoms, 6 k-points, spin-polarised): 39 to 67 s each on 4 vCPUs (AMD EPYC).", "PBEsol+U search for the lowest filling of the orbitals (44 atoms, 6 k-points, spin-polarised, light settings): 14 min on 4 vCPUs (AMD EPYC).", "Together these used 16 vCPU-hours."]}}